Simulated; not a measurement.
{"formula": "Ca3MgFe2(CO3)6", "space_group": "P-1", "property": "refractive index and optical absorption", "method": {"name": "r²SCAN+U by independent particles, moved to HSE06's gap, without excitons, local fields, phonons or spin–orbit coupling", "program": "dft", "known_error": "We have no test on magnets, and in our tests on 54 other crystals with direct gaps over 1.2 eV, it missed the refractive index measured below the gap by 3% on average."}, "notes": ["In a magnet one shift for all transitions is crude, and those within an ion's own shell, which colour many such crystals, are missing.", "But for a few atoms, the crystal's cell is nearly 3 copies of a smaller one. The smaller cell's bands and phonon branches are folded into this one's zone, so a gap may be direct, or a state or mode lie at Γ, only by that folding.", "The onsets share the error of HSE06's gap. In our tests on 44 magnetic insulators of 3d metals, HSE06 missed the measured gap, mostly an edge of absorption, by 0.7 eV on average, and was usually too wide.", "The remaining notes are on the crystal's structure and ground state.", "In our tests on oxides, the gap in r²SCAN with a U missed measured ones by 0.5 eV on average, and was about as often too wide as too narrow.", "r²SCAN+U can choose the wrong magnetic order, or give one to a crystal that really has none.", "With a U, an order of the d orbitals can distort a crystal far more than it really does."], "values": {"refractive_index_at_long_wavelengths": 1.7, "electronic_permittivity": 2.88, "refractive_index_at_589_nm": 1.72, "refractive_index_at_589_nm_by_polarisation": {"along c": 1.58, "at 16° from b": 1.78, "at 13° from a": 1.79}, "birefringence_at_long_wavelengths": 0.197, "birefringence_at_589_nm": 0.21, "abbe_number": 51, "onset_of_direct_absorption_at_1_per_μm_eV": 4.52, "onset_above_band_gap_eV": 0.51, "onset_of_direct_absorption_at_10_per_μm_eV": 6.43, "direct_absorption_at_589_nm_per_μm": 0, "efficiency_of_an_ideal_solar_cell_0.5_μm_thick_by_direct_absorption_percent": 0.0}, "structure": {"cell": {"a": 4.811, "b": 4.83, "c": 16.095, "alpha": 90.37, "beta": 90.38, "gamma": 119.43}, "sites": [["Ca", "1a", 0, 0, 0], ["Ca", "2i", 0.3283, 0.6633, 0.3364], ["Mg", "1b", 0, 0, 0.5], ["Fe", "2i", 0.3361, 0.6682, 0.832], ["C", "2i", 0.0057, 0.0015, 0.7542], ["C", "2i", 0.3341, 0.6657, 0.09], ["C", "2i", 0.3366, 0.6687, 0.575], ["O", "2i", 0.0298, 0.7467, 0.7545], ["O", "2i", 0.0571, 0.6423, 0.0884], ["O", "2i", 0.0923, 0.3882, 0.5762], ["O", "2i", 0.2592, 0.275, 0.7527], ["O", "2i", 0.2705, 0.0201, 0.2477], ["O", "2i", 0.2988, 0.9143, 0.5762], ["O", "2i", 0.3603, 0.412, 0.09], ["O", "2i", 0.3804, 0.2955, 0.4242], ["O", "2i", 0.4136, 0.0601, 0.9115]], "relaxed_in": "r²SCAN+U (U = 2.5 eV on Fe)", "starting_structure": "a calculated one from the Materials Project"}, "ground_state": {"method": "r²SCAN+U", "program": "dft", "energy_above_hull_meV_per_atom": 1, "magnetic_order": "antiferromagnetic"}, "notes_on_the_results": {"notes": ["Every transition is moved up by 0.65 eV, which makes the least direct gap 4.00 eV, as in HSE06. That is also its band gap.", "The transition across r²SCAN+U's least direct gap is forbidden or nearly so: its Kane energy 2|p|²/m is under 0.01 eV. No transition at that point up to 3.0 eV higher has a mean Kane energy of 1 eV.", "Direct absorption that is under 1 per μm, but can still matter in a thick piece, begins at the least direct gap of 4.00 eV.", "Some polarisation reaches 1 per μm at 4.25 eV, and each has done so by 5.75 eV. But they don't all reach it at once until 6.14 eV.", "Up to 11 eV, the mean ε₂, smoothed, has a peak of 3.6 at 8.4 eV.", "The remaining notes are on the crystal's structure and ground state.", "The crystal's relaxation began in space group P-3 with 30 atoms in the primitive cell, and didn't keep that symmetry."]}, "run_times": {"this_property": ["HSE06 single point with band energies (60 atoms, 8 k-points, bands at 4 k-points, spin-polarised): 1.8 min on 32 vCPUs (AMD EPYC).", "r²SCAN+U single point with independent-particle optics, 2 runs (60 atoms, 64 k-points, spin-polarised): 4.2 min (1 k-point for the optics, 136 empty bands) and 1.9 h (202 empty bands) on 16 vCPUs (AMD EPYC).", "Together these used 32 vCPU-hours."]}}